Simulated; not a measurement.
{"formula": "Zr4CN3", "space_group": "Pm-3m", "property": "surface energy and work function", "of": {"face": "(2 1 0)", "terminations": ["ZrN (out of Zr2CN), with Zr2N2 at 1.03 Å beneath it as cut", "ZrC (out of Zr2CN), with Zr2N2 at 1.03 Å beneath it as cut"]}, "method": {"name": "r²SCAN on a slab", "program": "dft", "known_error": "In our r²SCAN tests, work functions were 0.2 eV too low on average and up to 0.7 (37 faces of 16 crystals), and five elements' mean surface energies within 21% of measurement; compounds' are untested."}, "notes": ["The surface stress is rough: in our test on one face of a metal, it went from 0.8 to 1.9 N/m with the mesh and the thickness.", "The cut shares one plane's atoms unevenly between the two sides, and a face that ends in a whole plane can have very different values.", "The cut breaks 42.0 Zr–Zr (3.26 Å), 18.9 Zr–N (2.31 Å) and 6.3 Zr–C (2.31 Å) bonds per nm², for the two new faces together.", "The slab's two sides differ, so its energy and stress are their means, and any pair of numbers is in the order of the terminations.", "The slab is bare and stoichiometric. A learned potential (PET-OMat) chose its cut and starting positions, from which r²SCAN relaxed it, with its middle held. A reconstruction may have been missed, and no other thickness was tried."], "structure": {"cell": {"a": 4.617}, "sites": [["Zr", "1a", 0, 0, 0], ["Zr", "3c", 0, 0.5, 0.5], ["C", "1b", 0.5, 0.5, 0.5], ["N", "3d", 0.5, 0, 0]], "relaxed_in": "r²SCAN", "starting_structure": "a calculated one from the Alexandria database", "slab": {"atoms": 40, "thickness_A": 10.3, "surface_cell": {"a": 4.62, "b": 10.32, "gamma": 90.0}}}, "values": {"mean_surface_energy_J_per_m2": 2.44, "work_function_eV": [2.31, 2.92], "mean_tensile_surface_stress_averaged_over_directions_N_per_m": 1.7, "outer_atoms_move_out_from_slab_middle_A": [{"Zr": -0.14, "N": -0.05}, {"Zr": -0.13, "C": 0.01}]}, "ground_state": {"method": "r²SCAN", "program": "dft", "energy_above_hull_meV_per_atom": 5, "magnetic_order": "none"}, "notes_on_the_results": {"notes": ["Another cut of this face gives 2.37 J/m², as the mean of its two sides."]}, "run_times": {"this_property": ["The learned potential PET-OMat, first guess at the structure, which DFT may not use (8 atoms): 12 s on 4 vCPUs (AMD EPYC).", "The learned potential PET-OMat, screening and relaxations of candidate slabs, 3 runs (at most 112 atoms): from 35 s to 49 s (both of those: 1 face) on 16 vCPUs, summing to 2.1 min.", "r²SCAN relaxation in a fixed cell, 4 runs (cell with vacuum, 6 steps): from 18 s (24 atoms, 64 k-points) to 1.9 min (40 atoms, 32 k-points) on 16 vCPUs (Intel Xeon), summing to 4.3 min.", "r²SCAN single point, 4 runs (cell with vacuum): from 23 s (24 atoms, 144 k-points) to 67 s (40 atoms, 72 k-points) on 16 vCPUs (Intel Xeon), summing to 3.7 min.", "r²SCAN single point, 3 runs (8 atoms): from 22 s (2,160 k-points) to 51 s (2,304 k-points) on 4 vCPUs (Intel Xeon), summing to 2.0 min.", "Together these used 2.8 vCPU-hours.", "These runs were for 4 cuts of its faces together."]}}